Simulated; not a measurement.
{"formula": "KZn4SbO7", "space_group": "P6_3mc", "property": "Bader charges", "method": {"name": "r²SCAN, with Bader's analysis of the density", "program": "our DFT code", "known_error": "In our tests on over 100 crystals, our DFT code's and VASP's mean charges of an element differed by 0.01 e in the median, and by about 0.3 e at most, in perchlorates, where our DFT code's match a calculation with all the electrons."}, "notes": ["A Bader charge is not an oxidation state: in a salt it's usually smaller, and in an alloy it also counts how the atoms share the space.", "Our own script averages the atoms' charges, and gives any maximum of the density on a bond between two like atoms of a non-metal or metalloid to those atoms.", "The values leave out spin–orbit coupling.", "The remaining notes are on the crystal's structure and ground state.", "The gap of an oxide of Zn, Cd, In or tetravalent Sn in r²SCAN is often half the real one."], "values": {"mean_charges_e": {"K": 0.86, "Zn": 1.3, "Sb": 3.06, "O": -1.3}, "mean_basin_volumes_Å3": {"K": 18.4, "Zn": 10.2, "Sb": 9.1, "O": 13.4}}, "structure": {"cell": {"a": 6.134, "c": 9.957}, "sites": [["K", "2b", "1/3", "2/3", 0], ["Zn", "2a", 0, 0, 0.0693], ["Zn", "6c", 0.1733, 0.8267, 0.3153], ["Sb", "2b", "1/3", "2/3", 0.6271], ["O", "2a", 0, 0, 0.2643], ["O", "6c", 0.1783, 0.8217, 0.5111], ["O", "6c", 0.4883, 0.5117, 0.7419]], "relaxed_in": "r²SCAN", "starting_structure": "a measured one from the Crystallography Open Database"}, "ground_state": {"method": "r²SCAN", "program": "our DFT code", "energy_above_hull_meV_per_atom": 0, "magnetic_order": "none"}, "run_times": {"this_property": ["Our DFT code, r²SCAN single point with Bader charges (26 atoms, 144 k-points): 34 s on 4 vCPUs (AMD EPYC)."]}}